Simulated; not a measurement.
{"formula": "InGa6Sn", "space_group": "Amm2", "property": "relaxed structure and formation energy", "method": {"name": "r²SCAN", "program": "dft", "known_error": "On alloys and other crystals with few anions or none in our tests, it missed measured formation enthalpies by 0.05 eV per atom and volumes by 1.5% on average. Its competing phases and elements may have used any of our builds. Put on one zero, their energies agreed within 0.13 meV per atom in nine of ten, but about one magnetic run in fifty ended in another state."}, "notes": ["DFT took every step of the relaxation. No distortion of lower symmetry was looked for, except any that an order of spins or orbitals brings, so the crystal may be unstable against one.", "The values with spin–orbit coupling rest on a further run, with no atom moved. All the others leave it out.", "The hull is built from a list of measured and predicted phases of these elements, in the same method. Most of those were relaxed by a learned potential and then loosely by DFT, which in a few left the potential's cell as it was.", "The states at the Fermi level are averaged over about 0.1 eV.", "A label such as Ga1 counts that element's sites, in the structure's order.", "The formation energy is relative to tetragonal In, α-Ga and grey Sn.", "Our list of phases has no other structure of this formula, so none was compared.", "r²SCAN puts grey tin, the reference for Sn, about 0.1 eV per atom too far below white tin, the metal (against the real difference in Mehl et al., arXiv:2010.07168). So a metal's formation energy can be about 0.1 eV too high for each Sn atom, as our fit to measured intermetallics also finds, with a wide scatter. That changes its energy above the hull only where elemental Sn is a competing phase."], "caution": "Some of these results are doubtful; see the notes after them.", "values": {"formation_energy_eV_per_atom": 0.132, "energy_above_hull_meV_per_atom": 132, "cohesive_energy_eV_per_atom": 2.7, "band_gap_eV": 0.0, "states_at_fermi_level_per_eV_per_atom": 0.39, "unenhanced_sommerfeld_coefficient_mJ_per_K2_per_mol_of_atoms": 0.92, "density_g_per_cm3": 6.55, "volume_Å3_per_atom": 20.65, "magnetic_order": "none", "formation_energy_with_spin_orbit_eV_per_atom": 0.133, "band_gap_with_spin_orbit_eV": 0.0, "states_at_fermi_level_with_spin_orbit_per_eV_per_atom": 0.39, "dimensions_of_bonding": 3, "is_polar": true, "nearest_neighbours_Å": {"Ga–Ga": 2.63, "Ga–Sn": 2.72, "In–Ga": 2.81}, "neighbours": {"In": "12 Ga at 2.81 to 3.42 Å", "Ga1": "2 Sn at 2.72 Å, 4 Ga (2 at 2.82 and 2 at 2.89 Å) and 2 In at 3.42 Å", "Ga2": "8 Ga (2 at 2.74, 2 at 3.00 and 4 at 3.20 Å), 2 In at 3.13 Å and 2 Sn at 3.44 Å", "Ga3": "7 Ga at 2.63 to 3.20 Å and 2 In at 2.81 and 2.91 Å", "Ga4": "5 Ga at 2.65 to 3.00 Å, 2 Sn at 2.81 and 2.91 Å and 2 In at 3.23 Å", "Sn": "8 Ga (6 at 2.72 to 2.91 and 2 at 3.44 Å)"}, "lowest_mixture_of_other_formulas": [{"formula": "Ga", "share_of_atoms": 0.75}, {"formula": "In", "share_of_atoms": 0.125}, {"formula": "Sn", "share_of_atoms": 0.125}], "energy_above_that_mixture_meV_per_atom": 132}, "structure": {"cell": {"a": 5.44, "b": 6.717, "c": 9.041}, "sites": [["In", "2a", 0, 0, 0], ["Ga", "2a", 0, 0, 0.4276], ["Ga", "2b", 0.5, 0, 0.8293], ["Ga", "4d", 0, 0.1955, 0.7125], ["Ga", "4e", 0.5, 0.303, 0.6268], ["Sn", "2b", 0.5, 0, 0.4131]], "relaxed_in": "r²SCAN", "before_relaxation": {"source": "a calculated one from the Alexandria database", "space_group": "Amm2", "cell": {"a": 5.112, "b": 6.659, "c": 9.976}, "sites": [["In", "2a", 0, 0, 0], ["Ga", "2a", 0, 0, 0.4683], ["Ga", "2b", 0.5, 0, 0.7943], ["Ga", "4d", 0, 0.2201, 0.7325], ["Ga", "4e", 0.5, 0.2163, 0.5314], ["Sn", "2b", 0.5, 0, 0.2627]]}}, "notes_on_the_results": {"notes": ["The crystal's relaxation moved far from the starting structure.", "Started from a learned potential's guess instead, DFT relaxes the crystal into another form, which isn't clearly lower.", "No moments survive from a start with parallel spins."]}, "run_times": {"relaxation_and_ground_state": ["The learned potential PET-MAD, first guess at the structure, which DFT may not use (8 atoms): 14 s on 4 vCPUs (AMD EPYC).", "r²SCAN single point, 8 runs (8 atoms): from 12 s (192 k-points, light settings) to 31 s (576 k-points) on 4 vCPUs, summing to 2.7 min.", "r²SCAN relaxation, 5 runs (8 atoms): from 9 s (240 k-points, 2 steps) to 38 s (252 k-points, 19 steps) on 16 vCPUs (AMD EPYC), summing to 1.9 min.", "r²SCAN relaxation, 2 runs (8 atoms): 18 s (105 k-points, 5 steps) and 49 s (90 k-points, 13 steps) on 4 vCPUs.", "r²SCAN single point with band energies (8 atoms, 240 k-points, bands at 214 k-points): 14 s on 16 vCPUs (AMD EPYC).", "r²SCAN single point with density of states (8 atoms, 150 k-points, 1,200-point k-mesh for the density of states): 10 s on 16 vCPUs (AMD EPYC).", "r²SCAN+SOC single point with density of states (8 atoms, 150 k-points, 1,200-point k-mesh for the density of states): 38 s on 16 vCPUs (AMD EPYC).", "Together these used 63 vCPU-minutes."]}}